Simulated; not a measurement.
{"series": "Permittivity and gap: perovskite ATiO₃ with 4 Nd for A and 4 Al for Ti in 8 formula units, with its cations in a quasi-random order, stress-free", "what_changes": "A", "about": "These values are gathered from the members' own records, and the series may have further members that aren't given here. A pair of members is compared in the methods that have both. The methods disagree on it if two put it in opposite orders, each by more than any stated margin, and it's otherwise too close to tell if one is within that margin. Signs are counted likewise. A percentage is null where the mean size is within the margin. Agreement between methods doesn't show that they're right.", "quantities": [{"quantity": "1000 over the mean static permittivity", "methods_and_checks": [{"for": ["Ba"], "about": "DFT in VASP at 0 K, in small ordered cells, from structures that the learned potential PET-MAD proposed. Each functional has its own relaxations. A ferroelectric cell's permittivity is that of one frozen domain. So a dopant or strain that makes it more polar can lower it here, and yet raise it at room temperature, by bringing the Curie point nearer. No such permittivity has a check against measurements. Of the checks against measurements that bear on such cells, r²SCAN+rVV10 passed 2 and missed 3, as the members' records say. It missed the check of changes with doping and alloying. A doped cell is one arrangement in one shape of cell, either of which can decide the sign of a change."}, {"for": ["Ca"], "about": "DFT in VASP at 0 K, in small ordered cells, from structures that the learned potential PET-MAD proposed. Each functional has its own relaxations. A ferroelectric cell's permittivity is that of one frozen domain. So a dopant or strain that makes it more polar can lower it here, and yet raise it at room temperature, by bringing the Curie point nearer. No such permittivity has a check against measurements. Of the checks against measurements that bear on such cells, r²SCAN+rVV10 passed 2 and missed 3, as the members' records say. It missed the check of changes with doping and alloying. A doped cell is one arrangement in one shape of cell, either of which can decide the sign of a change. Undoped CaTiO₃'s permittivity in r²SCAN+rVV10 is about 290 to 590 along its axes, against a measured 170 at room temperature (quoted by Železný and others)."}, {"for": ["Sr"], "about": "DFT in VASP at 0 K, in small ordered cells, from structures that the learned potential PET-MAD proposed. Each functional has its own relaxations. A ferroelectric cell's permittivity is that of one frozen domain. So a dopant or strain that makes it more polar can lower it here, and yet raise it at room temperature, by bringing the Curie point nearer. No such permittivity has a check against measurements. Of the checks against measurements that bear on such cells, r²SCAN+rVV10 passed 2 and missed 3, as the members' records say. It missed the check of changes with doping and alloying. A doped cell is one arrangement in one shape of cell, either of which can decide the sign of a change. Undoped SrTiO₃ is slightly ferroelectric here in r²SCAN+rVV10 and PBEsol, but not in the LDA, so a change that undoes this can raise its permittivity. The real crystal isn't polar even when cold, because of its ions' quantum motion, which is left out here."}], "members": [{"member": "Ba", "note": "As the cell repeats, its added Nd and Al atoms form an endless network of sites under 4 Å apart. By formal charges, its ions' shifts give a polarisation in µC/cm² of 0.9 in r²SCAN+rVV10, 1.9 in PBEsol and 1.7 in the LDA.", "r²SCAN+rVV10": 16.3, "PBEsol": 16.1, "LDA": 19.8}, {"member": "Ca", "note": "As the cell repeats, its added Nd and Al atoms form an endless network of sites under 4 Å apart. By formal charges, its ions' shifts give a polarisation in µC/cm² of 2 in r²SCAN+rVV10, 2.2 in PBEsol and 2 in the LDA. Its own record lists a doubt.", "r²SCAN+rVV10": 26.0, "PBEsol": 24.2, "LDA": 28.0}, {"member": "Sr", "note": "As the cell repeats, its added Nd and Al atoms form an endless network of sites under 4 Å apart. By formal charges, its ions' shifts give a polarisation in µC/cm² of 1 in r²SCAN+rVV10, 1.2 in PBEsol and 1.1 in the LDA.", "r²SCAN+rVV10": 24.2, "PBEsol": 22.0, "LDA": 25.6}], "agreement": {"margin": 0.4, "all methods": {"on_each_member's_sign": {"agree": 3, "disagree": 0}, "on_each_pair's_order": {"agree": 3, "disagree": 0}}, "PBEsol against r²SCAN+rVV10": {"on_each_member's_sign": {"agree": 3, "disagree": 0}, "on_each_pair's_order": {"agree": 3, "disagree": 0}, "mean_difference": -1.4, "mean_absolute_difference_as_percent_of_the_mean_size": 6.3, "mean_absolute_difference_in_changes_between_members_as_percent_of_their_mean_size": 20.6}, "LDA against r²SCAN+rVV10": {"on_each_member's_sign": {"agree": 3, "disagree": 0}, "on_each_pair's_order": {"agree": 3, "disagree": 0}, "mean_difference": 2.3, "mean_absolute_difference_as_percent_of_the_mean_size": 10.4, "mean_absolute_difference_in_changes_between_members_as_percent_of_their_mean_size": 21.6}}}, {"quantity": "the permittivity between fields of ±1 MV/cm along the most polarisable axis", "methods_and_checks": ["DFT in VASP at 0 K, in small ordered cells, from structures that the learned potential PET-MAD proposed. Each functional has its own relaxations. Of the checks against measurements that bear on such cells, r²SCAN+rVV10 passed none and missed 1, as the members' records say. A doped cell is one arrangement in one shape of cell, either of which can decide the sign of a change."], "members": [{"member": "Ba", "note": "As the cell repeats, its added Nd and Al atoms form an endless network of sites under 4 Å apart.", "r²SCAN+rVV10": 74.1, "PBEsol": 68.8, "LDA": 55.7}, {"member": "Ca", "note": "As the cell repeats, its added Nd and Al atoms form an endless network of sites under 4 Å apart. Its own record lists a doubt.", "r²SCAN+rVV10": 40.4, "PBEsol": 43.8, "LDA": 37.2}, {"member": "Sr", "note": "As the cell repeats, its added Nd and Al atoms form an endless network of sites under 4 Å apart.", "r²SCAN+rVV10": 41.2, "PBEsol": 44.8, "LDA": 38.4}], "agreement": {"margin": 1.7, "all methods": {"on_each_member's_sign": {"agree": 3, "disagree": 0}, "on_each_pair's_order": {"agree": 2, "disagree": 0, "too_close_to_tell": 1}}, "PBEsol against r²SCAN+rVV10": {"on_each_member's_sign": {"agree": 3, "disagree": 0}, "on_each_pair's_order": {"agree": 2, "disagree": 0, "too_close_to_tell": 1}, "mean_difference": 0.567, "mean_absolute_difference_as_percent_of_the_mean_size": 7.9, "mean_absolute_difference_in_changes_between_members_as_percent_of_their_mean_size": 26.4}, "LDA against r²SCAN+rVV10": {"on_each_member's_sign": {"agree": 3, "disagree": 0}, "on_each_pair's_order": {"agree": 2, "disagree": 0, "too_close_to_tell": 1}, "mean_difference": -8.13, "mean_absolute_difference_as_percent_of_the_mean_size": 15.7, "mean_absolute_difference_in_changes_between_members_as_percent_of_their_mean_size": 46.3}}}, {"quantity": "the gap, in eV", "methods_and_checks": ["DFT in VASP at 0 K, in small ordered cells, from structures that the learned potential PET-MAD proposed. Each functional has its own relaxations, but for the hybrids and any G₀W₀, which are on the r²SCAN+rVV10 structures. Of the checks against measurements that bear on such cells, HSE06 passed 1 and missed none, as the members' records say. A doped cell is one arrangement in one shape of cell, either of which can decide the sign of a change."], "members": [{"member": "Ba", "note": "As the cell repeats, its added Nd and Al atoms form an endless network of sites under 4 Å apart.", "r²SCAN+rVV10": 2.67, "PBEsol": 2.37, "LDA": 2.36, "HSE06": 3.83, "dielectric-dependent hybrid": 3.96}, {"member": "Ca", "note": "As the cell repeats, its added Nd and Al atoms form an endless network of sites under 4 Å apart. Its own record lists a doubt.", "r²SCAN+rVV10": 2.92, "PBEsol": 2.59, "LDA": 2.61, "HSE06": 4.11, "dielectric-dependent hybrid": 4.32}, {"member": "Sr", "note": "As the cell repeats, its added Nd and Al atoms form an endless network of sites under 4 Å apart.", "r²SCAN+rVV10": 2.85, "PBEsol": 2.53, "LDA": 2.53, "HSE06": 4.03, "dielectric-dependent hybrid": 4.23}], "agreement": {"margin": 0.02, "all methods": {"on_each_member's_sign": {"agree": 3, "disagree": 0}, "on_each_pair's_order": {"agree": 3, "disagree": 0}}, "PBEsol against r²SCAN+rVV10": {"on_each_member's_sign": {"agree": 3, "disagree": 0}, "on_each_pair's_order": {"agree": 3, "disagree": 0}, "mean_difference": -0.317, "mean_absolute_difference_as_percent_of_the_mean_size": 11.3, "mean_absolute_difference_in_changes_between_members_as_percent_of_their_mean_size": 12.0}, "LDA against r²SCAN+rVV10": {"on_each_member's_sign": {"agree": 3, "disagree": 0}, "on_each_pair's_order": {"agree": 3, "disagree": 0}, "mean_difference": -0.313, "mean_absolute_difference_as_percent_of_the_mean_size": 11.1, "mean_absolute_difference_in_changes_between_members_as_percent_of_their_mean_size": 4.0}, "HSE06 against r²SCAN+rVV10": {"on_each_member's_sign": {"agree": 3, "disagree": 0}, "on_each_pair's_order": {"agree": 3, "disagree": 0}, "mean_difference": 1.18, "mean_absolute_difference_as_percent_of_the_mean_size": 41.8, "mean_absolute_difference_in_changes_between_members_as_percent_of_their_mean_size": 12.0}, "dielectric-dependent hybrid against r²SCAN+rVV10": {"on_each_member's_sign": {"agree": 3, "disagree": 0}, "on_each_pair's_order": {"agree": 3, "disagree": 0}, "mean_difference": 1.36, "mean_absolute_difference_as_percent_of_the_mean_size": 48.2, "mean_absolute_difference_in_changes_between_members_as_percent_of_their_mean_size": 44.0}}}]}